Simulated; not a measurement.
{"formula": "Y3O", "space_group": "P6_322", "property": "relaxed structure and formation energy", "method": {"name": "r²SCAN", "program": "dft", "known_error": "On compounds other than oxides and halides in our tests, it missed measured formation enthalpies by 0.06 eV per atom and volumes by 1.6% on average. Its competing phases and elements may have used any of our builds. Put on one zero, their energies agreed within 0.13 meV per atom in nine of ten, but about one magnetic run in fifty ended in another state."}, "notes": ["A learned potential took the relaxation's first steps, and DFT finished it. No distortion of lower symmetry was looked for, except any that an order of spins or orbitals brings, so the crystal may be unstable against one.", "The hull is built from a list of measured and predicted phases of these elements, in the same method. Most of those were relaxed by a learned potential and then loosely by DFT, which in a few left the potential's cell as it was.", "In our tests the cohesive energies of 22 transition metals missed by 0.4 eV per atom on average, and a compound carries its elements' errors in proportion.", "The states at the Fermi level are averaged over about 0.1 eV.", "The formation energy is relative to hcp Y (ferromagnetic in r²SCAN, unlike the real metal; the moments lower that metal by about 40 meV per Y atom) and O₂ molecules.", "Our list of phases has no other structure of this formula, so none was compared.", "r²SCAN can give a metal moments that are too large, or that the real one lacks, and can choose the wrong order."], "structure": {"cell": {"a": 6.138, "c": 5.734}, "sites": [["Y", "6g", 0.3501, 0, 0], ["O", "2c", "1/3", "2/3", 0.25]], "relaxed_in": "r²SCAN", "before_relaxation": {"source": "a calculated one from the Alexandria database", "space_group": "P6_322", "cell": {"a": 6.197, "c": 5.658}, "sites": [["Y", "6g", 0.3503, 0, 0], ["O", "2c", "1/3", "2/3", 0.25]]}}, "values": {"formation_energy_eV_per_atom": -1.519, "energy_above_hull_meV_per_atom": 94, "cohesive_energy_eV_per_atom": 5.32, "band_gap_eV": 0.0, "states_at_fermi_level_per_eV_per_atom": 0.86, "unenhanced_sommerfeld_coefficient_mJ_per_K2_per_mol_of_atoms": 2.03, "density_g_per_cm3": 5.02, "volume_Å3_per_atom": 23.38, "magnetic_order": "antiferromagnetic", "kind_of_order_is_decided_in_this_method": true, "net_moment_μB_per_formula_unit": 0.0, "dimensions_of_bonding": 3, "is_polar": false, "nearest_neighbours_Å": {"Y–O": 2.46}, "neighbours": {"Y": "2 O at 2.46 Å (136° apart) and 10 Y (2 at 3.41, 4 at 3.46 and 4 at 3.58 Å)", "O": "6 Y at 2.46 Å [OY₆ octahedron]"}, "lowest_mixture_of_other_formulas": [{"formula": "Y", "share_of_atoms": 0.583}, {"formula": "Y2O3", "space_group": "Ia-3", "share_of_atoms": 0.417, "formation_energy_eV_per_atom": -3.871, "structure_is_from": "the Materials Project"}], "energy_above_that_mixture_meV_per_atom": 94}, "run_times": {"relaxation_and_ground_state": ["The learned potential PET-MAD, first guess at the structure, which DFT may not use (8 atoms): 10 s on 4 vCPUs (AMD EPYC).", "r²SCAN single point, 9 runs (8 atoms): from 9 s (7×7×7 k-mesh, light settings) to 53 s (7×7×7 k-mesh, spin-polarised, light settings) on 4 vCPUs (AMD EPYC), summing to 4.4 min.", "r²SCAN single point, 6 runs (spin-polarised, light settings): from 14 s (16 atoms, 196 k-points) to 60 s (32 atoms, 84 k-points) on 16 vCPUs (AMD EPYC), summing to 2.8 min.", "r²SCAN relaxation, 4 runs (spin-polarised): from 13 s (8 atoms, 252 k-points, 5 steps) to 34 s (16 atoms, 320 k-points, 2 steps) on 16 vCPUs (AMD EPYC), summing to 89 s.", "r²SCAN single point with band energies (16 atoms, 320 k-points, bands at 72 k-points, spin-polarised): 42 s on 16 vCPUs (AMD EPYC).", "Together these used 98 vCPU-minutes."]}}